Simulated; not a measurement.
{"formula": "TiAg4", "space_group": "I4/m", "property": "orbital make-up of the electronic states", "method": {"name": "r²SCAN, with Löwdin's projections of the states", "program": "our DFT code", "known_error": "In our tests on 61 crystals, our DFT code and VASP agreed within 0.05 eV on a centre and 1 point on a share nine times in ten, but another choice of orbitals often changes a share by 10 to 60% of itself, and typically moves a centre by 0.1 eV, or by 0.3 for an early metal's d and 0.7 for a metal's p."}, "notes": ["Our DFT code projects the states on free atoms' orbitals, made orthogonal by Löwdin's method, and our own script averages over energy, so counts and shares are approximate.", "A shell's centre is the mean energy of the middle 80% of its filled states, over all its element's atoms, and its marks are the means around their 10% and 90% points. Its count includes its share of the bonds, so a formally empty shell has one too.", "Energies are from the Fermi level, and states are counted down to −12 eV, or −17 for Ti 3d. A shell may have gaps between its marks, so its centre is a mean and needn't be a level. Weight in a distant band can pull a mark far out, and the centre too.", "Densities of states are of both spins, and are converged to about 5%, except beside narrow peaks and in dips. Those at the Fermi level are averaged over about 0.1 eV, so beside a steep edge they take in its tail.", "The rest of the states lies in shells that aren't named, such as most elements' outer s, or in no orbital, as between the atoms. Most metals' empty p shells aren't projected on, so their neighbours' counts and shares take in part of that weight.", "The remaining notes are on the crystal's structure and ground state.", "r²SCAN can give a metal moments that are too large, or that the real one lacks, and can choose the wrong order."], "caution": "The crystal's structure or ground state is in some doubt; see the notes after the results.", "structure": {"cell": {"a": 6.495, "c": 4.03}, "sites": [["Ti", "2a", 0, 0, 0], ["Ag", "8h", 0.2021, 0.3973, 0]], "relaxed_in": "r²SCAN", "starting_structure": "a calculated one from the Open Quantum Materials Database"}, "values": {"filled_shells": {"Ti 3d": {"electrons_per_atom": 2.9, "centre_eV": -1.57, "lower_mark_eV": -5.6, "upper_mark_eV": -0.3}, "Ag 4d": {"electrons_per_atom": 9.8, "centre_eV": -5.21, "lower_mark_eV": -6.5, "upper_mark_eV": -3.9}}, "states_at_the_fermi_level_per_eV_per_atom": 0.3, "mean_states_per_eV_per_atom_in_ranges_from_the_fermi_level": {"−1.5 to 0 eV": 0.45, "−0.3 to 0 eV": 0.35, "0 to 0.3 eV": 0.37, "0 to 1.5 eV": 0.86}, "shares_at_the_fermi_level_percent": {"Ti 3d": 65, "Ag 4d": 8, "the rest": 26}, "states_at_the_fermi_level_per_eV_per_atom_of_its_element": {"Ti 3d": 0.98, "Ag 4d": 0.031}}, "ground_state": {"method": "r²SCAN", "program": "our DFT code", "energy_above_hull_meV_per_atom": 72, "magnetic_order": "antiferromagnetic"}, "notes_on_the_results": {"notes": ["Within 1.5 eV of the Fermi level the density of states, per eV and atom and averaged over about 0.1 eV, is highest (1.18) at +1.35 eV. Within 1.5 eV of the Fermi level it is lowest (0.30) at the Fermi level.", "The remaining notes are on the crystal's structure and ground state.", "Learned potentials relaxed some other structures of this formula and put them higher, and DFT didn't calculate them, so one may still be lower."]}, "run_times": {"this_property": ["Our DFT code, r²SCAN single point with density of states (10 atoms, 324 k-points, 1,600-point k-mesh for the density of states, spin-polarised): 28 s on 16 vCPUs (AMD EPYC)."]}}